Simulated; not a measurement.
{"formula": "InAlP2", "space_group": "I-42d", "property": "the gap in a hybrid that is tuned to an exact condition in this crystal", "method": {"name": "an optimally tuned hybrid, starting from the crystal as relaxed in r²SCAN", "program": "Our DFT code; Quantum ESPRESSO 7.5 and the patched development version 8.0dev_s227 for the tuning; Wannier90 4.0.3", "run_in": "an optimally tuned hybrid with spin–orbit coupling", "in_general": "It is a PBE-based variant of Wing et al.'s hybrid (arXiv:2012.03278). Exact exchange has a share 1/ε∞ at long range. At short range it is tuned until removing an electron from a valence Wannier function costs its level's depth. Elements beyond Ni bring spin–orbit coupling. On 16 simple solids' measured cells, ours missed measured gaps by 0.13 eV on average, 0.4 at worst, allowing for omitted zero-point motion. Quantum ESPRESSO gives the energies, Wannier90 the function, pydefect the images' term and our DFT code the bands. Our own scripts find the share and the function's level and spread, and take spin–orbit coupling and off-mesh edges from a simpler hybrid.", "caveats": ["With r²SCAN's permittivity in place of a hybrid's, this version's gaps lay 0.1 eV under the published method's on average in 16 solids, and 0.3 eV under at most.", "The real crystal is zinc blende with In and Al at random. This is an ordered model of it, of the chalcopyrite type."]}, "notes": ["The crystal as relaxed in r²SCAN was calculated, with no atom moved, in a hybrid based on PBE whose share of exact exchange changes smoothly with the distance between electrons, from one value to another, and is half-way at 1.3 Å. That distance, set by a range parameter of 0.2 per bohr, is held fixed. Quantum ESPRESSO and Wannier90 tuned the share, and our DFT code gave the bands."], "values": {"band_gap_by_the_optimally_tuned_hybrid_in_eV": 2.5, "excess_of_the_least_direct_gap_over_the_band_gap_by_the_optimally_tuned_hybrid_in_eV": 0, "tuned_share_of_exact_exchange_at_short_range_in_%": 24.2, "spread_of_the_Wannier_function_that_it's_tuned_on_in_Å²": 3.56}, "structure": {"cell": {"a": 5.691, "c": 11.327}, "sites": [["In", "4a", 0, 0, 0], ["Al", "4b", 0, 0, 0.5], ["P", "8d", 0.2773, 0.25, 0.125]], "relaxed_in": "r²SCAN", "starting_structure": "a calculated one from the Alexandria database"}, "notes_on_the_results": {"notes": ["At long range the share is 12.0%, the inverse of the electronic permittivity, which by perturbation theory in r²SCAN is 8.36, the mean of the principal values 8.22, 8.43 and 8.43.", "The share at short range was tuned on a Wannier function of the topmost isolated valence bands (6 per formula unit), the one whose mean level was highest in a first trial. Its centre is 0.43 Å from P, and its spread is 3.56 Å².", "In exact theory, taking an electron out of the highest filled level costs just that level's depth. A solid's bands are too spread out to show whether a hybrid obeys this, so it is asked of the function. In a cell of 40 atoms, with 0.26 eV added for the hole's periodic images, taking the electron out cost 0.05 eV more than the depth at a share of 21%, and 0.01 eV less than the depth at a share of 25%. A straight line through those gives the tuned share, 24.2%. An error of a tenth in the images' term would move that by 1.7 points.", "Band gap in the tuned hybrid, with spin–orbit coupling: 2.50 eV, direct, at Γ. Without the coupling the band gap is 2.52 eV."]}, "run_times": {"this_calculation": ["Our DFT code, r²SCAN DFPT permittivity and Born charges with their ground state (8 atoms, 75 k-points, 7×7×7 k-mesh for the density and further k-points of its own for the field's response): 58 s on 4 vCPUs (AMD EPYC).", "pydefect, image-charge correction: 2 s on 4 vCPUs (AMD EPYC).", "Our DFT code, PBE-based global hybrid single point with band energies (8 atoms, 75 k-points, bands at 3 k-points): 26 s on 16 vCPUs (AMD EPYC).", "Our DFT code, range-separated hybrid single point (8 atoms, 75 k-points): 14 s on 16 vCPUs (AMD EPYC).", "Our DFT code, r²SCAN+SOC single point with band energies (8 atoms, 32 k-points, with a search for the band edges over many further k-points): 16 s on 16 vCPUs (AMD EPYC).", "Our DFT code, PBE-based global hybrid+SOC single point (8 atoms, 75 k-points): 65 s on 16 vCPUs (AMD EPYC)."]}}